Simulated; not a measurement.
{"formula": "Sr2PdSb3", "space_group": "Pmm2", "property": "Bader charges", "method": {"name": "r²SCAN+rVV10, with Bader's analysis of the density", "program": "our DFT code", "known_error": "In our tests on over 100 crystals, our DFT code's and VASP's mean charges of an element differed by 0.01 e in the median, and by about 0.3 e at most, in perchlorates, where our DFT code's match a calculation with all the electrons."}, "notes": ["Sites are numbered by element in the order of the structure's list, and are given only where an element's atoms differ by 0.05 e or more.", "A Bader charge is not an oxidation state: in a salt it's usually smaller, and in an alloy it also counts how the atoms share the space.", "Our own script averages the atoms' charges, and gives any maximum of the density on a bond between two like atoms of a non-metal or metalloid to those atoms.", "Electrons between the atoms, as in an electride, count as an atom's unless the density has a maximum there.", "The values leave out spin–orbit coupling."], "structure": {"cell": {"a": 4.484, "b": 4.768, "c": 8.426}, "sites": [["Sr", "1a", 0, 0, 0], ["Sr", "1b", 0, 0.5, 0.4864], ["Pd", "1c", 0.5, 0, 0.308], ["Sb", "1c", 0.5, 0, 0.6152], ["Sb", "1d", 0.5, 0.5, 0.1859], ["Sb", "1d", 0.5, 0.5, 0.82]], "relaxed_in": "r²SCAN+rVV10", "starting_structure": "a calculated one from the Alexandria database"}, "values": {"mean_charges_e": {"Sr": 1.43, "Pd": -0.79, "Sb": -0.69}, "charges_of_unlike_sites_e": {"Sb1": -0.62, "Sb2": -0.73, "Sb3": -0.72}, "mean_basin_volumes_Å3": {"Sr": 20.8, "Pd": 27.8, "Sb": 36.9}}, "ground_state": {"method": "r²SCAN+rVV10", "program": "our DFT code", "energy_above_hull_meV_per_atom": 120, "magnetic_order": "none"}, "run_times": {"this_property": ["Our DFT code, r²SCAN+rVV10 single point with Bader charges (6 atoms, 500 k-points): 36 s on 4 vCPUs (AMD EPYC)."]}}